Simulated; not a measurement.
{"formula": "SrP2", "space_group": "P2_1/m", "property": "relaxed structure and formation energy", "method": {"name": "r²SCAN", "program": "dft", "known_error": "On compounds other than oxides and halides in our tests, it missed measured formation enthalpies by 0.06 eV per atom and volumes by 1.6% on average. Its competing phases and elements may have used any of our builds. Put on one zero, their energies agreed within 0.13 meV per atom in nine of ten, but about one magnetic run in fifty ended in another state."}, "notes": ["A learned potential took the relaxation's first steps, and DFT finished it. No distortion of lower symmetry was looked for, except any that an order of spins or orbitals brings, so the crystal may be unstable against one.", "The hull is built from a list of measured and predicted phases of these elements, in the same method. Most of those were relaxed by a learned potential and then loosely by DFT, which in a few left the potential's cell as it was.", "The states at the Fermi level are averaged over about 0.1 eV.", "A label such as P1 counts that element's sites, in the structure's order.", "The formation energy is relative to fcc Sr (ferromagnetic in r²SCAN, unlike the real metal; the moments lower that metal by about 8 meV per Sr atom) and black P (measured enthalpies usually start from red P or else from white P, which lies higher)."], "structure": {"cell": {"a": 4.329, "b": 3.73, "c": 8.718, "beta": 99.71}, "sites": [["Sr", "2e", 0.0753, 0.25, 0.2251], ["P", "2e", 0.4805, 0.25, 0.9275], ["P", "2e", 0.652, 0.25, 0.4843]], "relaxed_in": "r²SCAN", "before_relaxation": {"source": "a calculated one from the Alexandria database", "space_group": "P2_1/m", "cell": {"a": 4.416, "b": 3.679, "c": 8.682, "beta": 99.44}, "sites": [["Sr", "2e", 0.0778, 0.25, 0.2266], ["P", "2e", 0.4723, 0.25, 0.9215], ["P", "2e", 0.6499, 0.25, 0.482]]}}, "values": {"formation_energy_eV_per_atom": -0.86, "energy_above_hull_meV_per_atom": 95, "cohesive_energy_eV_per_atom": 3.72, "band_gap_eV": 0.0, "states_at_fermi_level_per_eV_per_atom": 0.2, "unenhanced_sommerfeld_coefficient_mJ_per_K2_per_mol_of_atoms": 0.47, "density_g_per_cm3": 3.58, "volume_Å3_per_atom": 23.12, "magnetic_order": "none", "dimensions_of_bonding": 3, "is_polar": false, "nearest_neighbours_Å": {"P–P": 2.24, "Sr–P": 3.07}, "neighbours": {"Sr": "10 P at 3.07 to 3.37 Å", "P1": "2 P at 2.24 Å (112° apart) and 6 Sr at 3.13 to 3.37 Å", "P2": "2 P at 2.32 Å (107° apart) and 4 Sr (1 at 3.07, 1 at 3.14 and 2 at 3.21 Å)"}, "shortest_distances_of_other_pairs_Å": {"Sr–Sr": 3.73}, "lowest_mixture_of_other_formulas": [{"formula": "SrP3", "space_group": "C2/m", "share_of_atoms": 0.533, "formation_energy_eV_per_atom": -0.784, "structure_is_from": "the Materials Project"}, {"formula": "Sr3P4", "space_group": "Fdd2", "share_of_atoms": 0.467, "formation_energy_eV_per_atom": -1.147, "structure_is_from": "the Materials Project"}], "energy_above_that_mixture_meV_per_atom": 94}, "measured": ["Measured on SrP2 (P21/c): band gap 1.3 eV (UV-vis spectroscopy)."], "notes_on_the_results": {"notes": ["Through its 10 P, Sr shares faces with 6 Sr, edges with 8 Sr, and corners with 4 Sr.", "The crystal lies 95 meV per atom above another structure of this formula, one from the Materials Project in space group P2_1/c. That structure has a formation energy of −0.955 eV per atom and 24.5 Å³ per atom, and is listed with 18 atoms in its primitive cell. On its own mesh of k-points, that structure's gap is 1.1 eV in r²SCAN. The Materials Project or the COD lists a sample in that space group.", "No moments survive from a start with parallel spins.", "Its electrons could fill whole bands, but these overlap the next by at least 0.84 eV."]}, "run_times": {"relaxation_and_ground_state": ["The learned potential PET-MAD, first guess at the structure, which DFT may not use (6 atoms): 16 s on 4 vCPUs (Intel Xeon).", "r²SCAN single point, 4 runs (6 atoms): from 6 s (224 k-points, light settings) to 12 s (660 k-points) on 4 vCPUs (Intel Xeon), summing to 35 s.", "r²SCAN relaxation, 2 runs (6 atoms): 9 s (294 k-points, 10 steps) and 9 s (660 k-points, 5 steps) on 16 vCPUs (Intel Xeon).", "r²SCAN single point with band energies (6 atoms, 324 k-points, bands at 460 k-points): 7 s on 16 vCPUs (Intel Xeon).", "Together these used 10 vCPU-minutes."]}}